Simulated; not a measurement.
{"formula": "CaTa6Sn6", "space_group": "P6/mmm", "property": "Mössbauer parameters", "of": {"nucleus": "119Sn"}, "method": {"name": "r²SCAN", "program": "dft", "known_error": "In our tests its isomer shifts missed 27 measured ones by 0.12 mm/s on average, and its splittings were typically a quarter off, and too large for tin(II)."}, "notes": ["The parameters are for atoms at rest. Velocities are for the γ ray of 23.87 keV. The splitting has the sign of eQVzz, for the excited level's tabulated quadrupole moment Q of −132 mb (Stone, IAEA, INDC(NDS)-0833, 2021). A site's number counts its element's sites in the structure's order.", "The isomer shift is against CaSnO₃ or SnO₂, from the density at the nucleus by a straight line that is fitted to the measured shifts of 27 sites. How well it ranks similar crystals hasn't been tested.", "Spin–orbit coupling is left out, which can move the gradients at and beside Ta and Sn. In our tests it moved some heavy elements' by next to nothing, and Bi's in Bi₂Se₃ by over half.", "The remaining notes are on the crystal's structure and ground state.", "r²SCAN puts grey tin, the reference for Sn, about 0.1 eV per atom too far below white tin, the metal (against the real difference in Mehl et al., arXiv:2010.07168). So a metal's formation energy can be about 0.1 eV too high for each Sn atom, as our fit to measured intermetallics also finds, with a wide scatter. That changes its energy above the hull only where elemental Sn is a competing phase."], "values": {"sites": {"Sn1": {"isomer_shift_mm_per_s": 1.64, "quadrupole_splitting_mm_per_s": 1.44, "Vzz_1e21_V_per_m2": -17.3, "asymmetry": 0, "Vzz_axis": "along c"}, "Sn2": {"isomer_shift_mm_per_s": 1.79, "quadrupole_splitting_mm_per_s": 1.94, "Vzz_1e21_V_per_m2": -23.3, "asymmetry": 0, "Vzz_axis": "along c"}, "Sn3": {"isomer_shift_mm_per_s": 1.71, "quadrupole_splitting_mm_per_s": -2.26, "Vzz_1e21_V_per_m2": 27.2, "asymmetry": 0, "Vzz_axis": "along c (towards a neighbouring Ca)"}}, "mean_isomer_shift_mm_per_s": 1.72}, "structure": {"cell": {"a": 5.761, "c": 9.669}, "sites": [["Ca", "1a", 0, 0, 0], ["Ta", "6i", 0.5, 0, 0.2506], ["Sn", "2c", "1/3", "2/3", 0], ["Sn", "2d", "1/3", "2/3", 0.5], ["Sn", "2e", 0, 0, 0.3131]], "relaxed_in": "r²SCAN", "starting_structure": "a guess, made by putting other elements into another crystal's structure, and relaxing or resizing it with learned potentials"}, "ground_state": {"method": "r²SCAN", "program": "dft", "energy_above_hull_meV_per_atom": 21, "magnetic_order": "none"}, "notes_on_the_results": {"notes": ["By Löwdin's projections, Sn1's valence shell holds 1.31 s and 2.98 p electrons, of which the p orbital along the axis of Vzz holds 1.10 electrons, and the two across it 0.94 each on average; Sn2's valence shell holds 1.36 s and 2.78 p electrons, of which the p orbital along the axis of Vzz holds 1.09 electrons, and the two across it 0.84 each on average; Sn3's valence shell holds 1.36 s and 2.94 p electrons, of which the p orbital along the axis of Vzz holds 0.80 electrons, and the two across it 1.07 each on average. These counts move charge from anions to cations, so they compare only between sites with like neighbours, and to about 0.03 electron. In our tests such counts followed large changes of a gradient, but not always those of about 10%. In a few test crystals an s electron was worth about +3.6 mm/s of shift, and a p electron −0.4."]}, "run_times": {"this_property": ["r²SCAN single point with electric field gradients (13 atoms, 847 k-points): 11 s on 16 vCPUs (AMD EPYC).", "r²SCAN single point with electric field gradients (13 atoms, 405 k-points): 24 s on 4 vCPUs (AMD EPYC).", "r²SCAN single point (13 atoms, 405 k-points): 34 s on 4 vCPUs (AMD EPYC).", "Together these used 6.8 vCPU-minutes."]}}